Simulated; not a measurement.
{"formula": "Mg2HfO4", "space_group": "C2/m", "property": "point defect", "of": {"defect": "Al on Mg's site"}, "method": {"name": "HSE06 supercell at one k-point, with the atoms held where r²SCAN left them after a search in PBEsol, and corrected for its size", "program": "VASP 6.6.1, with our DFT code for the band gap and the permittivities, and pydefect 0.10.1 for the correction"}, "notes": ["Charges from +1 to −1 were calculated, in a supercell of 63 atoms whose images lie 9.8 Å apart. There, at one mean-value k-point, away from Γ, VASP relaxed eleven defect structures with PBEsol, and then, with r²SCAN, the best at each charge that the defect held. A relaxation stops, often at its first step in the second functional, once it is predicted to gain under 4 meV more in the first or 8 meV in the second, and that gain is counted. One that runs out of steps may have up to 50 meV left. The size correction (after Kumagai and Oba) uses a static permittivity of 5.6 to 19.1 by axis.", "Only the nearest neighbours are listed, so longer bonds may be left out.", "The remaining notes are on the crystal's structure and ground state.", "The gap in r²SCAN is typically 20 to 30% too narrow, by our tests."], "caution": "Some of these results are doubtful; see the notes after them.", "structure": {"cell": {"a": 10.979, "b": 3.302, "c": 5.133, "beta": 106.39}, "sites": [["Mg", "4i", 0.3538, 0, 0.4777], ["Hf", "2a", 0, 0, 0], ["O", "4i", 0.1628, 0, 0.3217], ["O", "4i", 0.4478, 0, 0.2057]], "relaxed_in": "r²SCAN", "starting_structure": "a calculated one from the Alexandria database"}, "values": {"host_band_gap_eV": 5.49, "stable_charges": [1, 0], "further_charges_may_be_stable": true, "transition_levels": [{"charges": "+1/0", "above_valence_band_eV": null, "below_conduction_band_eV": null}]}, "ground_state": {"method": "r²SCAN", "program": "our DFT code", "energy_above_hull_meV_per_atom": 90, "magnetic_order": "none"}, "notes_on_the_results": {"notes": ["VASP then ran HSE06 on two of the defect's structures and on the perfect cell, with the atoms held. Those are the states that were stable in r²SCAN or might become so, and the hybrid hasn't tested any other charge. The valence-band top is the perfect cell's highest level, moved by r²SCAN's step from its k-point to the true top, and the gap of 5.5 eV is HSE06's by our DFT code. These values leave out spin–orbit coupling, which hardly changes the ground state's gap.", "As the Fermi level rises through the gap, the defect's charge goes from +1 to 0. (+1/0) isn't settled: at a charge of 0, the study in r²SCAN, with self-interaction taken out, traps its electron, and the hybrid binds it less than that study does, and by under 0.6 eV if at all, on a structure from that study. It isn't known whether the defect can turn negative.", "Counting from the valence-band top, the study from r²SCAN's energies, in the same gap, has (+1/0) at 4.93 eV. That study's energy at a charge of 0 isn't plain r²SCAN's, whose self-interaction tends to spread a carrier. The trapped electron's energy is taken from its orbital, as calculated in the same structure without that carrier.", "At a charge of +1, it has 5 O at 1.81 to 2.27 Å, where Mg had 5 O at 1.96 to 2.32 Å.", "With self-interaction taken out, the study in r²SCAN traps an electron 0.56 eV from the conduction-band bottom, at a charge of 0. Methods can differ by half an eV or more on such a carrier, even on one structure.", "These further numbers aren't settled. A state at a charge of 0 isn't counted, since a carrier is bound less than in r²SCAN with its self-interaction taken out. If it is counted, then by HSE06's own states, at +1 and 0, (+1/0) lies 0.16 eV inside the conduction band.", "No starting structure put a second electron into the first one's distortion, so a state with two may lie lower than any here, which would deepen its level or add one.", "HSE06 often makes so wide a gap too narrow, by a few tenths of an eV or, in the widest, by over 2 eV, so levels may lie further from one edge or both than is given, and one just inside the true gap may be missed."], "on_the_method": {"known_error": "Twenty donors' levels were 0.13 eV from measured ones on average, but the eight deeper than 0.1 eV were 0.3 off and the worst 1.2."}}, "run_times": {"this_property": ["Our DFT code, r²SCAN single point (7 atoms, 120 k-points): 6 s on 4 vCPUs (AMD EPYC).", "Our DFT code, HSE06 single point with band energies (7 atoms, 72 k-points, bands at 1 k-point): 24 s on 16 vCPUs (AMD EPYC).", "Our DFT code, r²SCAN single point with band energies (7 atoms, 225 k-points, bands at 4 k-points): 8 s on 4 vCPUs (AMD EPYC).", "Our DFT code, r²SCAN DFPT Γ-point phonons, permittivity and Born charges with their ground state (7 atoms, 120 k-points, further k-points of its own for the field's response): 14 s on 16 vCPUs (AMD EPYC).", "pydefect, finite-size charge corrections, 15 runs: 2 to 4 s each on 4 vCPUs (AMD EPYC), summing to 47 s.", "Its runs, timed or not, include those on the perfect crystal, and the semilocal search for the defect's structures."]}}